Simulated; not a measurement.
{"formula": "CaAsF5", "space_group": "P2_1/c", "property": "effective masses", "method": {"name": "r²SCAN without spin–orbit coupling or phonons, as the bare bands' conductivity masses, averaged over each edge's carriers at 300 K", "program": "The DFT code and BoltzTraP2 26.3.1"}, "notes": ["A carrier's mass is the harmonic mean over directions.", "The distance to the next band is the least at one k-point, among the states within 0.1 eV of the edge.", "A density-of-states mass gives the effective density of states at 300 K, and can lie under the conductivity mass where a band isn't parabolic.", "Coordinates of k are in the reciprocal axes of the conventional cell.", "The remaining notes are on the crystal's structure and ground state.", "The gap of a halide in r²SCAN is typically 25 to 35% too narrow, by our tests."], "caution": "Some of these results are doubtful; see the notes after them.", "values": {"electron_mass_mₑ": 4.2, "electron_masses_by_direction_mₑ": {"at 5° from a": 1.9, "at 5° from the normal to the ab plane": 8.5, "along b": 14}, "electron_density_of_states_mass_mₑ": 5.0, "effective_density_of_conduction_states_at_300_K_per_cm3": 2.8e+20, "conduction_bottom_at": "zone-boundary point k = (0.5, 0, 0)", "distance_to_the_next_conduction_band_eV": 0.0, "hole_mass_mₑ": 6.6, "hole_masses_by_direction_mₑ": {"at 8° from the normal to the bc plane": 5.1, "along b": 7.2, "at 8° from c": 8.1}, "hole_density_of_states_mass_mₑ": 5.6, "effective_density_of_valence_states_at_300_K_per_cm3": 3.3e+20, "valence_top_at": "zone-boundary point k = (0.5, 0, 0)", "distance_to_the_next_valence_band_eV": 0.0}, "structure": {"cell": {"a": 4.338, "b": 11.532, "c": 8.265, "beta": 104.35}, "sites": [["Ca", "4e", 0.0941, 0.2604, 0.4483], ["As", "4e", 0.428, 0.0032, 0.7694], ["F", "4e", 0.1641, 0.1904, 0.2106], ["F", "4e", 0.2056, 0.5894, 0.1054], ["F", "4e", 0.4096, 0.6557, 0.56], ["F", "4e", 0.06, 0.0574, 0.8003], ["F", "4e", 0.4321, 0.1073, 0.6138]], "relaxed_in": "r²SCAN", "starting_structure": "a calculated one from the Alexandria database"}, "ground_state": {"method": "r²SCAN", "program": "dft", "energy_above_hull_meV_per_atom": 95, "magnetic_order": "none"}, "notes_on_the_results": {"notes": ["The remaining notes are on the crystal's structure and ground state.", "The crystal's relaxation moved far from the starting structure.", "Another structure of this formula, one built by analogy with a form of CaSbF₅, in space group P2_1/c too but with its atoms arranged differently, lies 24 meV per atom below the crystal."], "on_the_method": {"known_error": "We have no test on bands as narrow as its electrons' and holes', whose masses depend strongly on the functional, and whose real carriers often hop as small polarons."}}, "run_times": {"this_property": ["r²SCAN single point with band energies, 5 runs (28 atoms, 24 k-points): from 23 s (bands at 52 k-points) to 92 s (bands at 320 k-points) on 16 vCPUs (Intel Xeon), summing to 5.0 min.", "BoltzTraP2, band interpolation and Boltzmann transport (28 atoms, 8 bands, 330 irreducible k-points): 5 s on 4 vCPUs (Intel Xeon).", "Together these used 80 vCPU-minutes."]}}